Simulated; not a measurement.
{"formula": "SrPtAu11", "space_group": "C2/m", "property": "Bader charges", "method": {"name": "r²SCAN, with Bader's analysis of the density", "program": "our DFT code", "known_error": "In our tests on over 100 crystals, our DFT code's and VASP's mean charges of an element differed by 0.01 e in the median, and by about 0.3 e at most, in perchlorates, where our DFT code's match a calculation with all the electrons."}, "notes": ["Sites are numbered by element in the order of the structure's list, and are given only where an element's atoms differ by 0.05 e or more.", "A Bader charge is not an oxidation state: in a salt it's usually smaller, and in an alloy it also counts how the atoms share the space.", "Our own script averages the atoms' charges, and gives any maximum of the density on a bond between two like atoms of a non-metal or metalloid to those atoms.", "Electrons between the atoms, as in an electride, count as an atom's unless the density has a maximum there.", "The values leave out spin–orbit coupling."], "structure": {"cell": {"a": 5.692, "b": 13.256, "c": 7.13, "beta": 111.84}, "sites": [["Sr", "2a", 0, 0, 0], ["Pt", "2c", 0, 0, 0.5], ["Au", "2d", 0, 0.5, 0.5], ["Au", "4e", 0.25, 0.25, 0], ["Au", "8j", 0.1095, 0.3917, 0.2179], ["Au", "8j", 0.1542, 0.1729, 0.3504]], "relaxed_in": "r²SCAN", "starting_structure": "a calculated one from the Alexandria database"}, "values": {"mean_charges_e": {"Sr": 1.53, "Pt": -0.22, "Au": -0.12}, "charges_of_unlike_sites_e": {"Au1": -0.09, "Au2": -0.11, "Au3": -0.15, "Au4": -0.1}, "mean_basin_volumes_Å3": {"Sr": 18.0, "Pt": 18.1, "Au": 19.4}}, "ground_state": {"method": "r²SCAN", "program": "our DFT code", "energy_above_hull_meV_per_atom": 12, "magnetic_order": "none"}, "run_times": {"this_property": ["Our DFT code, r²SCAN single point with Bader charges (13 atoms, 420 k-points): 35 s on 16 vCPUs (AMD EPYC)."]}}